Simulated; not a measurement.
{"material": "amorphous SiO₂/largely crystalline HfO₂ with an oxide layer of 75% Mo and 25% In", "family": "dipole layers between amorphous silica and largely crystalline hafnia", "design": {"dopant": "Mo", "codopant": "In", "share": 25}, "added_cations_1e14_per_cm2": {"In": 1.81, "Mo": 5.44}, "method": "Learned potentials made this structure. NEP89 quenched the two films, and PET-MAD relaxed them, and then, with every mass set to 25 u, melted the middle of the stack at 5000 K, held it at 3200 K for 4.5 ps, cooled it to 1400 K in 9 ps and then to 100 K, and relaxed it. r²SCAN at 500 eV (PAW, Γ point, dipole correction) then relaxed it for up to 12 steps, towards 0.12 eV/Å. Atoms tagged 0 stayed where the potentials put them, and those tagged 2 moved as one body. The undoped stacks' and crystalline oxides' values were calculated beforehand in the DFT code, with the same PAW files. A threshold shift is the vacuum step of a blank, which is the same stack with a layer of HfO₂, less this stack's.", "check_against_measurements": "This method missed its check: for six elements, differences between mean shifts were 0.32 V off, where 0.25 was allowed and predicting no change gives 0.44. That supports a large change's direction, and not its size. The other quantities are unchecked. No measured shift was compared for In. No measured shift was compared for Mo.", "limits": "There is no silicon channel, gate metal or fixed charge, and the layer was put at the interface by hand. The potentials have no explicit long-range electrostatics. PET-MAD's energies favour large dipoles more than r²SCAN's do, so it probably exaggerates differences between layers. The slab's free faces can set its gap. The melt's height is fixed by an assumed volume for each oxide, which the added thickness mostly repeats.", "note": "This is one small glass. Its step scatters from glass to glass by 0.6 to 1.2 V, depending on the layer, so only the mean of many is a prediction. A state's shares are as the DFT code divides it among the atoms, and another division would give other shares.", "zero_of_the_shifts": "The blank only adds HfO₂ to HfO₂, which should shift nothing, yet its vacuum step lies 0.26 ± 0.05 V from that of the stack with no layer, for an unknown cause. So the zero of these shifts is unsure by about that much, and those from the blank were mostly more negative than the measured ones.", "threshold_shift_of_all_cells_V": {"mean": -0.289, "standard_error": 0.073, "cells": 125, "mean_from_the_stack_with_no_layer": -0.028}, "r2SCAN": {"vacuum_step_hafnia_less_silica_eV": -1.701, "slab_gap_eV": 2.559, "highest_filled_state_shares": {"Si": 0.0, "O": 0.93, "Hf": 0.07, "In": 0.0, "Mo": 0.0}, "lowest_empty_state_shares": {"Si": 0.0, "O": 0.37, "Hf": 0.02, "In": 0.01, "Mo": 0.6}, "threshold_shift_V": 0.161, "largest_force_left_eV_per_angstrom": 0.124, "dopants": {"In": {"effective_coordination_number": 4.84, "oxygen_bond_angstrom": 2.121, "share_of_its_oxygens_on_Si": 0.11, "share_of_its_oxygens_on_Hf": 0.44}, "Mo": {"effective_coordination_number": 4.02, "oxygen_bond_angstrom": 1.793, "share_of_its_oxygens_on_Si": 0.04, "share_of_its_oxygens_on_Hf": 0.48}}, "Si_O_Si_bridges": 47, "oxygens_on_one_Si": 2, "O_O_bonds": 0}, "structure_from_the_learned_potentials": {"cell_angstrom": [10.5, 10.5, 31.0], "elements": "Si O Si O O O O Si Si Si O Si Si O O O O O Si O O O Si Si O O Si O O Si Si O Si O O O O O Si O O Si O O O O O Si Si O O O O Si Si O O O O O O Si Si O O O O Si O Si O O O Hf Hf O Hf Hf O Hf Hf O O O O O O O O O Hf Hf Hf O O O O O O O Hf Hf Hf Hf O O O O Hf O O O Hf O O Hf O O O O O Hf O O O O O Hf O O O O Hf O Hf Hf Hf Hf O O O O O Hf In O O O O O O O Mo Mo O O O Mo O O O O O Mo O O O O Mo In O Mo O", "tags": "11111001000011011001110101010110000100111000010100101100000111001011101122211121121121111122211112121112121211111212221211212212111211111211122111111111111111111111111111111", "positions_angstrom": [[6.292, 6.825, 9.758], [9.656, 9.334, 12.62], [1.678, 4.411, 10.759], [3.344, 1.425, 12.268], [7.168, 0.346, 9.938], [4.228, 0.771, 6.184], [3.615, 0.023, 8.539], [10.0, 6.195, 10.262], [8.544, 1.323, 6.3], [1.654, 8.799, 6.805], [7.317, 7.693, 6.282], [6.32, 3.353, 6.336], [7.67, 4.521, 11.008], [7.141, 3.245, 10.161], [10.498, 6.438, 8.726], [6.727, 5.853, 10.997], [9.063, 4.879, 10.309], [3.289, 8.769, 6.635], [4.272, 9.977, 7.154], [6.523, 8.394, 9.824], [0.688, 0.813, 12.393], [3.718, 3.04, 16.007], [1.027, 1.058, 6.016], [5.79, 3.032, 9.325], [3.034, 5.487, 8.201], [4.777, 2.084, 10.139], [7.544, 6.204, 6.924], [9.202, 7.4, 10.996], [8.376, 9.32, 8.165], [4.786, 1.282, 11.553], [7.485, 2.313, 12.833], [3.107, 3.1, 7.31], [0.102, 6.146, 7.146], [7.594, 2.522, 5.752], [7.888, 10.376, 5.884], [8.603, 1.313, 12.276], [9.104, 5.886, 6.617], [1.35, 9.315, 8.346], [1.859, 1.597, 11.64], [9.694, 0.114, 10.224], [0.803, 5.723, 11.107], [2.081, 4.222, 7.846], [1.308, 1.248, 7.621], [0.946, 4.78, 6.838], [2.177, 1.953, 5.238], [1.466, 3.163, 11.738], [8.712, 1.345, 7.945], [6.478, 9.641, 10.803], [7.343, 9.203, 6.885], [6.665, 4.953, 6.344], [5.973, 1.871, 12.483], [1.139, 9.95, 5.758], [5.052, 10.21, 11.284], [3.957, 5.468, 9.506], [8.544, 0.18, 9.069], [5.803, 9.532, 7.276], [6.145, 2.661, 7.815], [0.892, 7.412, 6.496], [7.179, 6.339, 8.503], [7.778, 3.879, 12.496], [1.395, 3.813, 9.261], [9.766, 0.257, 11.876], [2.012, 0.276, 8.733], [4.918, 3.121, 5.5], [3.212, 4.936, 10.829], [10.025, 1.533, 5.656], [1.868, 0.964, 10.153], [8.582, 8.134, 12.348], [5.158, 4.481, 9.169], [3.613, 2.255, 6.01], [4.67, 6.879, 9.675], [7.271, 9.082, 12.078], [2.072, 9.639, 23.914], [9.078, 7.968, 25.044], [0.339, 5.531, 23.435], [7.403, 10.324, 18.257], [9.091, 2.599, 22.888], [7.16, 0.553, 20.211], [9.088, 4.542, 23.941], [7.434, 4.212, 20.106], [8.952, 7.853, 21.358], [7.329, 6.723, 25.172], [5.493, 1.479, 21.112], [1.979, 10.076, 20.357], [5.576, 1.575, 24.618], [5.362, 9.867, 19.754], [7.417, 3.647, 22.249], [0.181, 8.914, 21.748], [4.269, 7.848, 17.349], [7.159, 8.892, 21.525], [3.819, 0.24, 24.451], [7.32, 0.239, 24.462], [5.576, 7.976, 25.037], [8.964, 9.807, 20.108], [3.86, 3.633, 22.421], [7.392, 2.364, 19.505], [9.481, 4.546, 19.498], [3.831, 9.162, 25.754], [0.398, 1.474, 19.067], [9.079, 1.572, 24.634], [1.907, 7.929, 21.271], [0.128, 0.233, 20.727], [3.806, 0.35, 20.659], [3.839, 5.534, 23.434], [3.6, 6.062, 21.406], [2.078, 1.576, 24.616], [10.387, 9.832, 17.717], [2.067, 7.069, 23.237], [0.256, 6.193, 18.806], [3.592, 1.05, 22.618], [9.413, 1.985, 20.982], [7.398, 6.162, 21.459], [2.102, 2.648, 22.899], [5.589, 4.548, 23.931], [1.625, 7.441, 19.413], [0.318, 0.238, 24.461], [5.569, 7.068, 23.231], [3.828, 6.721, 25.175], [2.316, 2.57, 20.794], [0.324, 9.158, 25.762], [2.951, 5.58, 15.392], [8.754, 8.777, 18.108], [7.318, 9.16, 25.762], [0.277, 6.354, 21.515], [2.088, 4.546, 23.932], [0.329, 6.717, 25.181], [7.462, 1.152, 22.638], [7.344, 5.532, 23.434], [0.354, 3.657, 22.253], [8.672, 8.835, 15.796], [7.006, 7.719, 17.318], [5.578, 9.64, 23.902], [0.401, 3.234, 20.062], [3.832, 8.847, 21.542], [3.541, 4.338, 20.314], [0.426, 1.091, 17.038], [5.662, 2.599, 22.764], [2.075, 7.971, 25.042], [3.903, 1.615, 18.798], [6.978, 5.133, 18.292], [0.481, 1.088, 22.632], [9.081, 7.064, 23.236], [9.072, 9.635, 23.916], [5.544, 7.833, 21.27], [5.661, 9.366, 17.721], [1.651, 4.736, 19.514], [5.058, 0.473, 16.495], [8.162, 4.887, 15.684], [0.813, 5.185, 17.001], [0.329, 10.381, 15.269], [8.163, 7.072, 13.467], [9.3, 2.319, 16.741], [7.889, 3.168, 15.997], [5.552, 6.085, 17.885], [0.2, 7.642, 14.315], [1.978, 8.152, 16.079], [4.149, 5.069, 18.316], [3.744, 1.546, 17.018], [2.409, 0.447, 16.686], [7.588, 2.243, 14.459], [6.474, 2.94, 16.878], [10.106, 7.361, 17.169], [5.557, 7.132, 19.412], [3.483, 7.312, 15.751], [9.071, 7.271, 19.457], [1.714, 2.775, 17.378], [5.541, 6.104, 16.049], [5.488, 4.157, 20.463], [0.01, 8.645, 15.653], [7.588, 6.95, 15.394], [4.187, 8.052, 14.409], [1.89, 4.119, 16.101], [0.975, 3.487, 14.837]]}, "structure_after_r2SCAN": {"cell_angstrom": [10.5, 10.5, 31.0], "elements": "Si O Si O O O O Si Si Si O Si Si O O O O O Si O O O Si Si O O Si O O Si Si O Si O O O O O Si O O Si O O O O O Si Si O O O O Si Si O O O O O O Si Si O O O O Si O Si O O O Hf Hf O Hf Hf O Hf Hf O O O O O O O O O Hf Hf Hf O O O O O O O Hf Hf Hf Hf O O O O Hf O O O Hf O O Hf O O O O O Hf O O O O O Hf O O O O Hf O Hf Hf Hf Hf O O O O O Hf In O O O O O O O Mo Mo O O O Mo O O O O O Mo O O O O Mo In O Mo O", "tags": "11111001000011011001110101010110000100111000010100101100000111001011101122211121121121111122211112121112121211111212221211212212111211111211122111111111111111111111111111111", "positions_angstrom": [[6.323, 6.83, 9.776], [9.838, 9.38, 12.601], [1.722, 4.441, 10.759], [3.413, 1.445, 12.29], [7.206, 0.329, 9.986], [4.228, 0.771, 6.184], [3.615, 0.023, 8.539], [10.049, 6.212, 10.263], [8.544, 1.323, 6.3], [1.654, 8.799, 6.805], [7.317, 7.693, 6.282], [6.32, 3.353, 6.336], [7.716, 4.53, 11.012], [7.198, 3.27, 10.144], [10.498, 6.438, 8.726], [6.763, 5.855, 11.013], [9.106, 4.906, 10.329], [3.289, 8.769, 6.635], [4.272, 9.977, 7.154], [6.555, 8.39, 9.912], [0.734, 0.902, 12.392], [4.793, 3.052, 16.057], [1.027, 1.058, 6.016], [5.832, 3.029, 9.339], [3.034, 5.487, 8.201], [4.89, 2.062, 10.216], [7.544, 6.204, 6.924], [9.29, 7.46, 10.946], [8.376, 9.32, 8.165], [4.894, 1.303, 11.655], [7.596, 2.34, 12.902], [3.107, 3.1, 7.31], [0.102, 6.146, 7.146], [7.594, 2.522, 5.752], [7.888, 10.376, 5.884], [8.637, 1.306, 12.253], [9.104, 5.886, 6.617], [1.35, 9.315, 8.346], [1.939, 1.631, 11.637], [9.734, 0.136, 10.196], [0.844, 5.746, 11.115], [2.081, 4.222, 7.846], [1.308, 1.248, 7.621], [0.946, 4.78, 6.838], [2.177, 1.953, 5.238], [1.552, 3.197, 11.742], [8.712, 1.345, 7.945], [6.573, 9.628, 10.9], [7.343, 9.203, 6.885], [6.665, 4.953, 6.344], [6.052, 1.92, 12.63], [1.139, 9.95, 5.758], [5.184, 10.224, 11.452], [3.984, 5.477, 9.486], [8.544, 0.18, 9.069], [5.803, 9.532, 7.276], [6.145, 2.661, 7.815], [0.892, 7.412, 6.496], [7.179, 6.339, 8.503], [7.855, 3.893, 12.497], [1.411, 3.829, 9.272], [9.844, 0.303, 11.842], [2.012, 0.276, 8.733], [4.918, 3.121, 5.5], [3.246, 4.978, 10.822], [10.025, 1.533, 5.656], [1.915, 0.981, 10.157], [8.787, 8.172, 12.342], [5.163, 4.46, 9.181], [3.613, 2.255, 6.01], [4.708, 6.882, 9.642], [7.426, 9.058, 12.137], [3.13, 9.626, 24.01], [10.136, 7.954, 25.141], [1.397, 5.518, 23.532], [8.335, 10.212, 18.339], [10.16, 2.591, 23.0], [8.062, 0.442, 20.268], [10.145, 4.528, 24.038], [8.532, 4.123, 20.202], [9.9, 7.838, 21.437], [8.386, 6.709, 25.268], [6.49, 1.442, 21.239], [2.936, 10.078, 20.441], [6.634, 1.562, 24.715], [6.196, 9.969, 19.744], [8.478, 3.624, 22.357], [1.131, 8.929, 21.821], [5.206, 7.791, 17.358], [8.071, 8.853, 21.527], [4.877, 0.226, 24.548], [8.378, 0.226, 24.559], [6.633, 7.962, 25.134], [9.918, 9.823, 20.201], [4.906, 3.615, 22.515], [8.455, 2.265, 19.661], [10.568, 4.531, 19.522], [4.888, 9.148, 25.851], [1.4, 1.524, 19.086], [10.136, 1.558, 24.731], [2.858, 7.97, 21.387], [1.088, 0.25, 20.778], [4.717, 0.46, 20.737], [4.896, 5.521, 23.531], [4.79, 6.044, 21.5], [3.135, 1.562, 24.713], [11.312, 9.839, 17.797], [3.125, 7.055, 23.334], [1.372, 6.184, 18.861], [4.608, 1.035, 22.734], [10.506, 2.047, 21.083], [8.518, 6.103, 21.55], [3.147, 2.629, 23.013], [6.647, 4.535, 24.028], [2.689, 7.442, 19.521], [1.375, 0.224, 24.558], [6.627, 7.054, 23.328], [4.886, 6.707, 25.271], [3.374, 2.465, 20.902], [1.382, 9.144, 25.859], [4.118, 5.519, 15.246], [9.744, 8.726, 18.165], [8.376, 9.147, 25.859], [1.362, 6.345, 21.628], [3.146, 4.532, 24.029], [1.387, 6.703, 25.277], [8.514, 1.144, 22.742], [8.401, 5.518, 23.53], [1.427, 3.662, 22.364], [9.645, 8.76, 15.879], [7.98, 7.674, 17.398], [6.635, 9.627, 23.999], [1.464, 3.237, 20.156], [4.798, 8.88, 21.657], [4.64, 4.277, 20.415], [1.421, 1.034, 17.056], [6.734, 2.578, 22.859], [3.132, 7.958, 25.139], [4.876, 1.82, 18.896], [8.003, 5.164, 18.472], [1.501, 1.068, 22.73], [10.139, 7.051, 23.333], [10.13, 9.622, 24.013], [6.412, 7.789, 21.376], [6.563, 9.317, 17.789], [2.75, 4.708, 19.634], [6.0, 0.516, 16.664], [9.149, 4.831, 15.66], [2.121, 5.256, 17.077], [1.39, 10.28, 15.313], [8.596, 7.093, 13.494], [10.323, 2.188, 16.381], [8.831, 3.106, 15.913], [6.578, 6.078, 18.011], [0.967, 7.665, 14.226], [2.995, 8.026, 15.833], [5.203, 5.039, 18.466], [4.67, 1.589, 17.138], [3.404, 0.344, 16.944], [7.932, 2.327, 14.506], [7.71, 2.943, 17.144], [11.185, 7.332, 17.217], [6.524, 7.218, 19.47], [4.569, 7.253, 15.701], [10.183, 7.28, 19.543], [2.722, 2.712, 17.236], [6.532, 6.011, 16.171], [6.583, 4.092, 20.548], [0.979, 8.557, 15.647], [8.476, 6.902, 15.471], [5.422, 8.054, 14.487], [3.022, 4.142, 16.042], [2.036, 3.682, 14.766]]}, "run_times": ["melt and quench of 2 cells with the learned potential PET-MAD, 64 runs (173 atoms): 3,303 to 6,552 s each on 4 vCPUs (AMD EPYC).", "r²SCAN relaxation, 128 runs (173 atoms): 122 to 1,024 s each on 16 vCPUs (AMD EPYC, Intel Xeon).", "HSE06 single point, 3 runs (173 atoms): 577 to 1,211 s each on 16 vCPUs (AMD EPYC, Intel Xeon)."]}